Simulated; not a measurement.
{"formula": "Li2CaRuF8", "space_group": "Cmmm", "property": "electric field gradients and quadrupole couplings", "method": {"name": "r²SCAN", "program": "dft", "known_error": "In our tests on 74 crystals, none a known magnet or with a U, 83 quadrupole couplings lay typically 10% from the measured ones, but small ones can be far off, and in four salts with nearly degenerate d orbitals Fe's Mössbauer splittings were mostly 1.6 to 3 times too large."}, "notes": ["The gradients are for atoms at rest. Vzz is the tensor's principal value of largest size. A coupling is the size of eQVzz/h, for the isotope's tabulated quadrupole moment Q (Stone, IAEA, INDC(NDS)-0833, 2021). A site's number counts its element's sites in the structure's order.", "The gradients are those of the magnetic state, whose order, uneven filling of the orbitals or slight distortion can give a site a gradient or an asymmetry that the structure's symmetry forbids. Where it makes a site's atoms differ, the largest is given. An NQR line leaves out the hyperfine field of that order, which would split it.", "The remaining notes are on the crystal's structure and ground state.", "r²SCAN can choose the wrong magnetic order, or give one to a crystal that really has none."], "caution": "Some of these results are doubtful; see the notes after them.", "values": {"sites": {"Li": {"Vzz_1e21_V_per_m2": 0.059, "asymmetry": 0.41, "Vzz_axis": "along a", "isotope": "7Li", "quadrupole_coupling_size_MHz": 0.057, "highest_NQR_line_MHz": 0.029}, "Ca": {"Vzz_1e21_V_per_m2": 5.45, "asymmetry": 0.92, "isotope": "43Ca", "quadrupole_coupling_size_MHz": 5.38, "highest_NQR_line_MHz": 1.05}, "Ru": {"Vzz_1e21_V_per_m2": 13.7, "asymmetry": 0.15, "isotope": "101Ru", "quadrupole_coupling_size_MHz": 152, "highest_NQR_line_MHz": 45.5}, "F1": {"Vzz_1e21_V_per_m2": 0.91, "asymmetry": 0.4}, "F2": {"Vzz_1e21_V_per_m2": 12.0, "asymmetry": 0.12}, "F3": {"Vzz_1e21_V_per_m2": 13.7, "asymmetry": 0.04}}}, "structure": {"cell": {"a": 6.351, "b": 6.893, "c": 6.761}, "sites": [["Li", "4k", 0, 0, 0.2076], ["Ca", "2b", 0.5, 0, 0], ["Ru", "2c", 0.5, 0, 0.5], ["F", "4i", 0, 0.1844, 0], ["F", "4j", 0, 0.2293, 0.5], ["F", "8o", 0.2947, 0, 0.283]], "relaxed_in": "r²SCAN", "starting_structure": "a calculated one from the Alexandria database"}, "ground_state": {"method": "r²SCAN", "program": "dft", "energy_above_hull_meV_per_atom": 68, "magnetic_order": "antiferromagnetic"}, "notes_on_the_results": {"notes": ["Where the asymmetry is near 1, Vzz's sign and axis say little.", "The remaining notes are on the crystal's structure and ground state.", "Without a U, the gap in r²SCAN of a compound with moments on an open d shell can be several times too narrow.", "The ground state leaves out spin–orbit coupling, which is strong on Ru, and can change or remove the moments, and with them the order and any gap."]}, "run_times": {"this_property": ["r²SCAN single point with electric field gradients (24 atoms, 128 k-points, spin-polarised): 7 s on 16 vCPUs (AMD EPYC)."]}}